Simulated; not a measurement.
{"formula": "Pt8Ga2Ge", "space_group": "C2/m", "property": "Bader charges", "method": {"name": "r²SCAN, with Bader's analysis of the density", "program": "our DFT code", "known_error": "In our tests on over 100 crystals, our DFT code's and VASP's mean charges of an element differed by 0.01 e in the median, and by about 0.3 e at most, in perchlorates, where our DFT code's match a calculation with all the electrons."}, "notes": ["Sites are numbered by element in the order of the structure's list, and are given only where an element's atoms differ by 0.05 e or more.", "A Bader charge is not an oxidation state: in a salt it's usually smaller, and in an alloy it also counts how the atoms share the space.", "Our own script averages the atoms' charges, and gives any maximum of the density on a bond between two like atoms of a non-metal or metalloid to those atoms.", "Electrons between the atoms, as in an electride, count as an atom's unless the density has a maximum there.", "The values leave out spin–orbit coupling."], "structure": {"cell": {"a": 16.227, "b": 3.965, "c": 5.538, "beta": 105.86}, "sites": [["Pt", "4i", 0.1063, 0, 0.4208], ["Pt", "4i", 0.1482, 0, 0.964], ["Pt", "4i", 0.2822, 0, 0.6955], ["Pt", "4i", 0.477, 0, 0.2518], ["Ga", "4i", 0.3182, 0, 0.2758], ["Ge", "2a", 0, 0, 0]], "relaxed_in": "r²SCAN", "starting_structure": "a calculated one from the Alexandria database"}, "values": {"mean_charges_e": {"Pt": -0.35, "Ga": 0.95, "Ge": 0.93}, "charges_of_unlike_sites_e": {"Pt1": -0.28, "Pt2": -0.45, "Pt3": -0.37, "Pt4": -0.31}, "mean_basin_volumes_Å3": {"Pt": 17.7, "Ga": 9.8, "Ge": 10.3}}, "ground_state": {"method": "r²SCAN", "program": "our DFT code", "energy_above_hull_meV_per_atom": 72, "magnetic_order": "none"}, "run_times": {"this_property": ["Our DFT code, r²SCAN single point with Bader charges (11 atoms, 560 k-points): 30 s on 16 vCPUs (Intel Xeon)."]}}